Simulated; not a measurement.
{"formula": "Tb3ONSe2", "space_group": "C2/m", "property": "point defect", "of": {"defect": "Se on N's site"}, "method": {"name": "HSE06 supercell at one k-point, with the atoms held where r²SCAN left them after a search in PBEsol, and corrected for its size", "program": "VASP 6.6.1, with our DFT code for the band gap and the permittivities, and pydefect 0.10.1 for the correction"}, "notes": ["Charges from +1 to −1 were calculated, in a supercell of 56 atoms whose images lie 9.7 Å apart. There, at one mean-value k-point, away from Γ, VASP relaxed ten defect structures with PBEsol, and then, with r²SCAN, the best at each charge that the defect held. A relaxation stops, often at its first step in the second functional, once it is predicted to gain under 4 meV more in the first or 8 meV in the second, and that gain is counted. One that runs out of steps may have up to 50 meV left. The size correction (after Kumagai and Oba) uses a static permittivity of 13.0 to 16.6 by axis.", "Only the nearest neighbours are listed, so longer bonds may be left out.", "The remaining notes are on the crystal's structure and ground state.", "Tb is calculated as trivalent, with its 4f electrons held in the core, so their moment and levels are left out. Its PAW file is pslibrary's, regenerated with an added f projector that was set by agreement with VASP.", "Tb's filled 4f level can really lie above the anions' bands, and narrow the gap greatly.", "The gap in r²SCAN is usually too narrow, unless a real 4f level lies inside it."], "caution": "Some of these results are doubtful; see the notes after them.", "structure": {"cell": {"a": 15.548, "b": 3.914, "c": 9.753, "beta": 98.17}, "sites": [["Tb", "4i", 0.0476, 0, 0.2586], ["Tb", "4i", 0.1943, 0, 0.675], ["Tb", "4i", 0.3926, 0, 0.0555], ["O", "4i", 0.4627, 0, 0.8623], ["N", "4i", 0.0952, 0, 0.811], ["Se", "4i", 0.2141, 0, 0.1497], ["Se", "4i", 0.3702, 0, 0.5289]], "relaxed_in": "r²SCAN", "starting_structure": "a calculated one from the Materials Project"}, "values": {"host_band_gap_eV": 2.94, "stable_charges": [1, 0], "transition_levels": [{"charges": "+1/0", "above_valence_band_eV": 2.88, "below_conduction_band_eV": 0.06, "kind": "shallow donor"}]}, "ground_state": {"method": "r²SCAN", "program": "our DFT code", "energy_above_hull_meV_per_atom": 2, "magnetic_order_without_4f_moments": "none"}, "notes_on_the_results": {"notes": ["VASP then ran HSE06 on two of the defect's structures and on the perfect cell, with the atoms held. Those are the states that were stable in r²SCAN or might become so, and the hybrid hasn't tested any other charge. The valence-band top is the perfect cell's highest level, moved by r²SCAN's step from its k-point to the true top, and the gap of 2.9 eV is HSE06's by our DFT code. The 4f electrons of Tb are held in the core, so any band edge, level or trapping that they would bring is left out.", "As the Fermi level rises through the gap, the defect's charge goes from +1 to 0. (+1/0) is shallow: no deeper state of its electron was found, and a hydrogen-like model with a calculated band mass of 0.97 free-electron masses binds it by roughly 0.059 eV. No negative state was found to be stable in the gap.", "Counting from the valence-band top, the study from r²SCAN's energies, in the same gap, has (+1/0) shallow, about 0.059 eV from the conduction-band bottom by a hydrogen-like model.", "At a charge of +1, it has 4 Tb at 2.63 to 2.78 Å and 2 O at 3.12 Å, where N had 4 Tb at 2.17 to 2.34 Å and 2 O at 2.94 Å, and lies 0.4 Å off the site, and one Tb atom has moved 0.8 Å away from the defect's site.", "In HSE06 some of the charge is in a band at a charge of 0, so that state is left out.", "At a charge of −1 the extra electrons spread widely from each of the search's usual starting structures that settled in PBEsol, whose conduction band lies too low. So four distorted starting structures were relaxed again at a k-point where that band lies 0.32 eV higher. None gave a settled structure with those electrons localised in the gap. A DX centre isn't ruled out.", "These further numbers aren't settled. A state at a charge of 0 isn't counted, since some of the charge is in a band. If it is counted, then by HSE06's own states, at +1 and 0, (+1/0) lies 0.21 eV below the conduction-band bottom. The energy of so spread an electron depends on the cell. At its one k-point, the perfect crystal's lowest empty level lies 0.17 eV above the conduction-band bottom, and the electron gains up to 0.11 eV by exchange with itself.", "A shallow level's depth isn't the hybrid's own, since the model takes its mass and permittivity from the study in r²SCAN. HSE06 often makes so wide a gap too narrow, by a few tenths of an eV or, in the widest, by over 2 eV, so levels may lie further from one edge or both than is given, and one just inside the true gap may be missed."], "on_the_method": {"known_error": "This sort of defect wasn't checked systematically, but donors' levels deeper than 0.1 eV were 0.3 eV from measured ones on average, and anion vacancies' 0.5 eV."}}, "run_times": {"this_property": ["Our DFT code, r²SCAN single point (14 atoms, 36 k-points): 11 s on 4 vCPUs (AMD EPYC).", "Our DFT code, HSE06 single point with band energies (14 atoms, 36 k-points, bands at 2 k-points): 2.6 min on 16 vCPUs (AMD EPYC).", "Our DFT code, r²SCAN single point with band energies (14 atoms, 81 k-points, bands at 4 k-points): 24 s on 4 vCPUs (AMD EPYC).", "Our DFT code, r²SCAN DFPT Γ-point phonons, permittivity and Born charges with their ground state (14 atoms, 60 k-points, 768-point k-mesh for the field's response in a reduced basis): 24 min on 16 vCPUs (AMD EPYC).", "pydefect, finite-size charge corrections, 10 runs: 2 to 3 s each on 4 vCPUs, summing to 21 s.", "Its runs, timed or not, include those on the perfect crystal, and the semilocal search for the defect's structures."]}}